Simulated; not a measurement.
{"formula": "Cu3Au13", "space_group": "Amm2", "property": "orbital make-up of the electronic states", "method": {"name": "r²SCAN, with Löwdin's projections of the states", "program": "our DFT code", "known_error": "In our tests on 61 crystals, our DFT code and VASP agreed within 0.05 eV on a centre and 1 point on a share nine times in ten, but another choice of orbitals often changes a share by 10 to 60% of itself, and typically moves a centre by 0.1 eV, or by 0.3 for an early metal's d and 0.7 for a metal's p."}, "notes": ["Our DFT code projects the states on free atoms' orbitals, made orthogonal by Löwdin's method, and our own script averages over energy, so counts and shares are approximate.", "A shell's centre is the mean energy of the middle 80% of its filled states, over all its element's atoms, and its marks are the means around their 10% and 90% points. Its count includes its share of the bonds, so a formally empty shell has one too.", "Energies are from the Fermi level, and states are counted down to −12 eV. A shell may have gaps between its marks, so its centre is a mean and needn't be a level. Weight in a distant band can pull a mark far out, and the centre too.", "Densities of states are of both spins, and are converged to about 5%, except beside narrow peaks and in dips. Those at the Fermi level are averaged over about 0.1 eV, so beside a steep edge they take in its tail.", "These states are calculated without spin–orbit coupling, which would split Au 5d."], "caution": "Some of these results are doubtful; see the notes after them.", "structure": {"cell": {"a": 7.916, "b": 8.095, "c": 8.251}, "sites": [["Cu", "2a", 0, 0, 0], ["Cu", "4c", 0.2529, 0, 0.2483], ["Au", "2a", 0, 0, 0.4948], ["Au", "2b", 0.5, 0, 0.0063], ["Au", "2b", 0.5, 0, 0.4956], ["Au", "4c", 0.2396, 0, 0.7527], ["Au", "4d", 0, 0.2285, 0.2438], ["Au", "4e", 0.5, 0.2441, 0.2508], ["Au", "8f", 0.2446, 0.2433, 0.9997]], "relaxed_in": "r²SCAN", "starting_structure": "a calculated one from the Alexandria database"}, "values": {"filled_shells": {"Cu 3d": {"electrons_per_atom": 9.8, "centre_eV": -2.31, "lower_mark_eV": -4.0, "upper_mark_eV": -1.7}, "Au 5d": {"electrons_per_atom": 9.8, "centre_eV": -4.47, "lower_mark_eV": -6.5, "upper_mark_eV": -2.3}}, "states_at_the_fermi_level_per_eV_per_atom": 0.27, "mean_states_per_eV_per_atom_in_ranges_from_the_fermi_level": {"−1.5 to 0 eV": 0.29, "−0.3 to 0 eV": 0.23, "0 to 0.3 eV": 0.27, "0 to 1.5 eV": 0.27}, "shares_at_the_fermi_level_percent": {"Au 5d": 26, "Cu 3d": 6, "the rest": 68}, "states_at_the_fermi_level_per_eV_per_atom_of_its_element": {"Cu 3d": 0.089, "Au 5d": 0.086}}, "ground_state": {"method": "r²SCAN", "program": "our DFT code", "energy_above_hull_meV_per_atom": 19, "magnetic_order": "none"}, "notes_on_the_results": {"notes": ["Within 1.5 eV of the Fermi level the density of states, per eV and atom and averaged over about 0.1 eV, is highest (0.43) at the lower end of that range. Within 1.5 eV of the Fermi level it is lowest (0.23) at −0.20 eV.", "The rest of the states lies in shells that aren't named, such as most elements' outer s, or in no orbital, as between the atoms. At the Fermi level it is so large that the named shells are a poor description. Most metals' empty p shells aren't projected on, so their neighbours' counts and shares take in part of that weight."]}, "run_times": {"this_property": ["Our DFT code, r²SCAN single point with density of states (16 atoms, 180 k-points, 1,296-point k-mesh for the density of states): 3.8 min on 16 vCPUs (Intel Xeon)."]}}